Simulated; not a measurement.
{"material": "amorphous SiO₂/largely crystalline HfO₂ with an oxide layer of 75% Sc and 25% Y", "family": "dipole layers between amorphous silica and largely crystalline hafnia", "design": {"dopant": "Y", "codopant": "Sc", "share": 75}, "added_cations_1e14_per_cm2": {"Sc": 5.44, "Y": 1.81}, "method": "Learned potentials made this structure. NEP89 quenched the two films, and PET-MAD relaxed them, and then, with every mass set to 25 u, melted the middle of the stack at 5000 K, held it at 3200 K for 4.5 ps, cooled it to 1400 K in 9 ps and then to 100 K, and relaxed it. r²SCAN at 500 eV (PAW, Γ point, dipole correction) then relaxed it for up to 12 steps, towards 0.12 eV/Å. Atoms tagged 0 stayed where the potentials put them, and those tagged 2 moved as one body. The undoped stacks' and crystalline oxides' values were calculated beforehand in the DFT code, with the same PAW files. A threshold shift is the vacuum step of a blank, which is the same stack with a layer of HfO₂, less this stack's.", "check_against_measurements": "This method missed its check: for six elements, differences between mean shifts were 0.32 V off, where 0.25 was allowed and predicting no change gives 0.44. That supports a large change's direction, and not its size. The other quantities are unchecked. Measured with Sc alone, in other stacks: −0.05 V for a whole film of its oxide, with fixed charge taken out (Adachi et al., ECS Transactions 11(4), 157, 2007). Measured with Y alone, in other stacks: −0.14 V for 0.1 nm of its oxide, and −0.22 V for 0.7 nm (Zheng et al., IEEE Transactions on Electron Devices, 2022).", "limits": "There is no silicon channel, gate metal or fixed charge, and the layer was put at the interface by hand. The potentials have no explicit long-range electrostatics. PET-MAD's energies favour large dipoles more than r²SCAN's do, so it probably exaggerates differences between layers. The slab's free faces can set its gap. The melt's height is fixed by an assumed volume for each oxide, which the added thickness mostly repeats.", "note": "This is one small glass. Its step scatters from glass to glass by 0.6 to 1.2 V, depending on the layer, so only the mean of many is a prediction. A state's shares are as the DFT code divides it among the atoms, and another division would give other shares.", "zero_of_the_shifts": "The blank only adds HfO₂ to HfO₂, which should shift nothing, yet its vacuum step lies 0.26 ± 0.05 V from that of the stack with no layer, for an unknown cause. So the zero of these shifts is unsure by about that much, and those from the blank were mostly more negative than the measured ones. This layer's mean shift is negative from the blank and positive from the stack with no layer, so the calculation doesn't show which way it moves a threshold.", "threshold_shift_of_all_cells_V": {"mean": -0.136, "standard_error": 0.066, "cells": 128, "mean_from_the_stack_with_no_layer": 0.129}, "r2SCAN": {"vacuum_step_hafnia_less_silica_eV": -1.823, "slab_gap_eV": 3.597, "highest_filled_state_shares": {"O": 0.94, "Si": 0.01, "Hf": 0.0, "Sc": 0.04, "Y": 0.02}, "lowest_empty_state_shares": {"O": 0.39, "Si": 0.0, "Hf": 0.6, "Sc": 0.0, "Y": 0.0}, "threshold_shift_V": 1.089, "largest_force_left_eV_per_angstrom": 0.099, "dopants": {"Sc": {"effective_coordination_number": 4.19, "oxygen_bond_angstrom": 2.033, "share_of_its_oxygens_on_Si": 0.39, "share_of_its_oxygens_on_Hf": 0.57}, "Y": {"effective_coordination_number": 5.34, "oxygen_bond_angstrom": 2.278, "share_of_its_oxygens_on_Si": 0.4, "share_of_its_oxygens_on_Hf": 0.4}}, "Si_O_Si_bridges": 41, "oxygens_on_one_Si": 14, "O_O_bonds": 0}, "structure_from_the_learned_potentials": {"cell_angstrom": [10.5, 10.5, 29.0], "elements": "O O Si O O O O O O O Si O O O Si Si O O Si Si O O Si Si O O Si O Si Si O Si Si Si Si Si O Si Si O Si O Si O O O O O Si O O O O O O Si O O O O O O O Si O O Si O O O O O O Hf Hf Hf O O O Hf O O O O O Hf O O O Hf Hf Hf O O O Hf O O O O O Hf O O O O O O O Hf O O O O Hf O Hf O O Hf Hf O O O Hf O O O O O Hf O Hf Hf Hf Hf O Hf O O O Hf O Hf O Sc Sc Sc Y Y Sc Sc O Sc O O O O O O O O O O", "tags": "10100010110100101111011010000011100011111111101011110000100000100001011122112221211122111112122221211212212122121111121221112222222111121112222111111111111111111111", "positions_angstrom": [[8.523, 8.641, 10.261], [10.096, 2.97, 6.26], [3.144, 3.108, 15.508], [10.276, 7.886, 8.383], [8.275, 9.634, 7.74], [0.673, 5.413, 7.502], [8.318, 4.68, 10.604], [6.567, 9.819, 5.595], [1.055, 6.239, 9.925], [1.334, 9.847, 9.787], [7.968, 6.648, 6.609], [4.536, 3.826, 16.063], [10.433, 0.871, 7.805], [6.603, 4.826, 8.601], [6.608, 6.276, 12.833], [10.237, 1.318, 6.25], [3.407, 8.684, 13.784], [2.39, 4.158, 14.528], [1.402, 5.181, 13.822], [1.45, 4.91, 10.745], [8.426, 7.992, 5.753], [3.73, 2.387, 11.395], [4.669, 7.96, 14.575], [3.906, 7.888, 8.159], [1.825, 5.235, 12.265], [9.047, 0.356, 5.626], [1.273, 0.52, 8.636], [5.052, 3.951, 6.779], [8.095, 9.594, 6.127], [8.754, 8.41, 8.692], [6.043, 3.348, 10.721], [2.569, 9.176, 10.659], [3.156, 2.69, 9.898], [2.573, 0.771, 6.096], [4.541, 2.48, 7.23], [5.128, 10.182, 6.26], [6.026, 1.202, 12.207], [1.908, 8.09, 13.351], [7.774, 8.726, 11.723], [7.853, 7.33, 12.624], [6.747, 4.719, 10.254], [5.044, 9.428, 17.799], [5.274, 2.617, 11.941], [2.682, 4.237, 9.926], [7.216, 5.274, 13.99], [2.347, 10.496, 7.531], [4.186, 7.471, 16.007], [4.578, 6.407, 8.01], [9.367, 3.487, 10.241], [0.266, 3.847, 10.95], [6.162, 5.816, 11.326], [8.835, 2.061, 10.672], [7.896, 7.128, 8.178], [5.435, 1.147, 6.942], [3.135, 2.264, 6.434], [9.962, 4.317, 7.222], [6.186, 8.938, 11.5], [4.354, 2.448, 8.837], [2.32, 7.533, 7.92], [6.473, 6.124, 6.252], [8.878, 5.3, 6.499], [1.109, 0.936, 5.415], [3.744, 8.556, 9.67], [0.96, 6.769, 8.396], [9.624, 3.639, 8.669], [4.681, 8.892, 7.145], [5.628, 5.337, 7.403], [1.866, 1.815, 9.433], [3.78, 10.468, 5.336], [8.452, 9.883, 12.599], [5.293, 3.428, 13.328], [3.213, 10.273, 11.676], [5.881, 5.744, 21.653], [7.136, 2.242, 23.235], [8.592, 4.017, 18.203], [6.066, 2.251, 19.56], [8.604, 5.746, 21.84], [5.882, 2.242, 21.653], [5.844, 0.493, 23.61], [3.854, 7.483, 17.961], [5.842, 7.499, 23.609], [10.342, 7.515, 19.803], [8.584, 0.328, 16.127], [2.014, 3.841, 19.494], [0.589, 3.994, 23.601], [9.721, 7.494, 22.128], [2.3, 3.111, 16.93], [10.172, 9.376, 17.875], [4.738, 4.046, 20.006], [6.393, 3.245, 14.971], [8.679, 0.569, 18.256], [7.138, 9.241, 23.235], [4.738, 0.369, 20.038], [3.357, 2.245, 21.849], [5.885, 9.239, 21.651], [9.719, 3.994, 22.127], [0.59, 0.494, 23.602], [7.411, 7.546, 19.779], [8.606, 9.243, 21.841], [4.53, 2.193, 18.257], [9.081, 7.528, 16.09], [4.468, 7.497, 22.139], [7.591, 9.263, 17.916], [8.286, 7.492, 23.658], [3.031, 3.994, 23.661], [4.789, 7.561, 19.881], [5.843, 3.996, 23.61], [2.431, 6.076, 18.354], [8.284, 3.994, 23.653], [1.881, 9.243, 23.234], [9.99, 2.306, 17.909], [0.589, 7.494, 23.602], [5.971, 1.46, 15.729], [1.689, 6.742, 14.21], [6.22, 5.798, 19.56], [7.942, 2.389, 14.059], [0.744, 2.31, 19.508], [0.632, 5.738, 21.645], [7.589, 5.847, 17.978], [1.882, 5.742, 23.233], [7.138, 5.744, 23.234], [4.947, 5.71, 18.018], [2.489, 8.897, 18.5], [7.264, 0.489, 19.783], [9.72, 0.495, 22.129], [3.354, 9.247, 21.849], [3.03, 0.495, 23.664], [3.355, 5.746, 21.847], [0.629, 2.242, 21.647], [8.286, 0.493, 23.656], [4.47, 0.495, 22.14], [9.967, 0.512, 19.958], [8.832, 7.467, 18.131], [0.857, 9.416, 19.49], [6.226, 9.238, 19.542], [4.471, 3.996, 22.138], [0.698, 0.629, 15.616], [3.66, 4.087, 18.141], [8.288, 4.019, 16.142], [0.631, 9.239, 21.647], [8.602, 2.243, 21.84], [1.883, 2.244, 23.233], [3.029, 7.494, 23.662], [0.838, 5.589, 19.47], [10.063, 5.616, 17.968], [10.155, 9.533, 15.695], [6.532, 10.226, 16.108], [8.818, 5.727, 15.132], [9.783, 2.34, 15.272], [1.71, 0.703, 13.592], [8.524, 1.338, 12.449], [3.659, 0.37, 18.38], [5.705, 9.231, 14.562], [5.065, 10.03, 12.554], [3.217, 1.696, 14.758], [7.456, 2.22, 18.028], [1.942, 0.725, 19.367], [5.262, 6.86, 13.558], [10.388, 1.7, 13.275], [9.956, 3.986, 19.98], [10.391, 4.812, 14.325], [0.826, 9.137, 13.925], [7.24, 4.014, 19.739], [1.928, 8.077, 11.721]]}, "structure_after_r2SCAN": {"cell_angstrom": [10.5, 10.5, 29.0], "elements": "O O Si O O O O O O O Si O O O Si Si O O Si Si O O Si Si O O Si O Si Si O Si Si Si Si Si O Si Si O Si O Si O O O O O Si O O O O O O Si O O O O O O O Si O O Si O O O O O O Hf Hf Hf O O O Hf O O O O O Hf O O O Hf Hf Hf O O O Hf O O O O O Hf O O O O O O O Hf O O O O Hf O Hf O O Hf Hf O O O Hf O O O O O Hf O Hf Hf Hf Hf O Hf O O O Hf O Hf O Sc Sc Sc Y Y Sc Sc O Sc O O O O O O O O O O", "tags": "10100010110100101111011010000011100011111111101011110000100000100001011122112221211122111112122221211212212122121111121221112222222111121112222111111111111111111111", "positions_angstrom": [[8.672, 8.688, 10.266], [10.096, 2.97, 6.26], [3.079, 3.339, 15.431], [10.276, 7.886, 8.383], [8.275, 9.634, 7.74], [0.673, 5.413, 7.502], [8.33, 4.727, 10.619], [6.567, 9.819, 5.595], [1.075, 6.265, 9.936], [1.294, 9.818, 9.743], [7.968, 6.648, 6.609], [4.385, 4.282, 15.773], [10.433, 0.871, 7.805], [6.603, 4.826, 8.601], [6.526, 6.492, 12.648], [10.237, 1.318, 6.25], [3.439, 9.029, 13.668], [1.867, 4.262, 14.748], [1.379, 5.432, 13.712], [1.497, 4.937, 10.736], [8.426, 7.992, 5.753], [3.709, 2.444, 11.398], [4.769, 8.296, 14.3], [3.906, 7.888, 8.159], [2.013, 5.203, 12.247], [9.047, 0.356, 5.626], [1.273, 0.52, 8.636], [5.052, 3.951, 6.779], [8.095, 9.594, 6.127], [8.754, 8.41, 8.692], [6.006, 3.455, 10.676], [2.58, 9.212, 10.558], [3.148, 2.702, 9.874], [2.573, 0.771, 6.096], [4.541, 2.48, 7.23], [5.128, 10.182, 6.26], [6.047, 1.36, 12.182], [2.005, 8.307, 13.232], [7.885, 8.868, 11.682], [7.868, 7.459, 12.585], [6.772, 4.783, 10.215], [5.33, 9.918, 17.362], [5.261, 2.754, 11.909], [2.679, 4.246, 9.866], [7.01, 5.557, 13.89], [2.347, 10.496, 7.531], [4.426, 7.756, 15.724], [4.578, 6.407, 8.01], [9.383, 3.542, 10.237], [0.279, 3.917, 10.957], [6.178, 5.977, 11.155], [8.815, 2.108, 10.583], [7.896, 7.128, 8.178], [5.435, 1.147, 6.942], [3.135, 2.264, 6.434], [9.962, 4.317, 7.222], [6.342, 9.122, 11.289], [4.354, 2.448, 8.837], [2.32, 7.533, 7.92], [6.473, 6.124, 6.252], [8.878, 5.3, 6.499], [1.109, 0.936, 5.415], [3.787, 8.59, 9.636], [0.96, 6.769, 8.396], [9.624, 3.639, 8.669], [4.681, 8.892, 7.145], [5.628, 5.337, 7.403], [1.86, 1.805, 9.455], [3.78, 10.468, 5.336], [8.534, 9.981, 12.631], [5.273, 3.653, 13.223], [3.213, 10.39, 11.471], [6.321, 6.294, 21.193], [7.575, 2.792, 22.774], [8.958, 4.554, 17.76], [6.49, 2.776, 19.131], [9.044, 6.296, 21.38], [6.321, 2.793, 21.192], [6.283, 1.044, 23.149], [4.15, 8.0, 17.639], [6.282, 8.049, 23.149], [10.694, 8.052, 19.395], [8.758, 0.843, 15.686], [2.399, 4.433, 19.202], [1.029, 4.545, 23.141], [10.16, 8.045, 21.667], [2.543, 3.089, 17.006], [10.434, 9.847, 17.43], [5.161, 4.601, 19.592], [6.49, 3.577, 14.776], [9.012, 1.1, 17.789], [7.578, 9.791, 22.774], [5.141, 0.908, 19.563], [3.796, 2.795, 21.388], [6.324, 9.79, 21.191], [10.158, 4.545, 21.666], [1.029, 1.044, 23.142], [7.781, 8.083, 19.326], [9.045, 9.794, 21.38], [4.957, 2.779, 17.889], [9.224, 8.037, 15.654], [4.908, 8.047, 21.679], [7.873, 9.785, 17.465], [8.725, 8.043, 23.197], [3.47, 4.545, 23.201], [5.165, 8.098, 19.472], [6.282, 4.547, 23.149], [2.756, 6.572, 17.958], [8.723, 4.545, 23.193], [2.32, 9.794, 22.774], [10.301, 2.846, 17.359], [1.028, 8.044, 23.142], [6.031, 1.8, 15.56], [1.85, 6.947, 14.096], [6.61, 6.325, 19.109], [7.977, 2.783, 13.783], [1.224, 2.842, 18.839], [1.072, 6.289, 21.185], [7.916, 6.373, 17.501], [2.322, 6.292, 22.773], [7.577, 6.295, 22.774], [5.283, 6.204, 17.632], [2.778, 9.42, 18.026], [7.667, 1.003, 19.337], [10.159, 1.046, 21.668], [3.793, 9.797, 21.388], [3.469, 1.045, 23.204], [3.794, 6.296, 21.387], [1.068, 2.793, 21.186], [8.725, 1.043, 23.196], [4.91, 1.046, 21.68], [10.37, 1.102, 19.434], [9.16, 7.991, 17.707], [1.18, 9.963, 19.027], [6.564, 9.784, 19.085], [4.91, 4.547, 21.677], [0.864, 1.04, 15.27], [3.99, 4.619, 17.869], [8.491, 4.5, 15.754], [1.07, 9.79, 21.186], [9.042, 2.794, 21.38], [2.322, 2.794, 22.773], [3.468, 8.045, 23.202], [1.156, 6.13, 19.051], [10.394, 6.18, 17.524], [10.238, 9.972, 15.249], [6.753, 10.582, 15.732], [8.769, 6.256, 14.716], [9.948, 2.817, 14.885], [1.831, 1.023, 13.287], [8.51, 1.459, 12.361], [4.002, 0.981, 17.892], [5.828, 9.527, 14.226], [5.101, 10.165, 12.253], [3.284, 2.047, 14.534], [7.805, 2.76, 17.585], [2.352, 1.201, 19.012], [5.175, 7.217, 13.178], [10.404, 1.875, 12.98], [10.371, 4.479, 19.476], [10.278, 5.317, 13.843], [0.916, 9.41, 13.632], [7.649, 4.562, 19.31], [2.059, 8.091, 11.632]]}, "run_times": ["melt and quench of 2 cells with the learned potential PET-MAD, 64 runs (164 atoms): 3,015 to 5,520 s each on 4 vCPUs (AMD EPYC, Intel Xeon).", "r²SCAN relaxation, 128 runs (164 atoms): 101 to 997 s each on 16 vCPUs (AMD EPYC, Intel Xeon).", "HSE06 single point, 4 runs (164 atoms): 421 to 898 s each on 16 vCPUs (AMD EPYC, Intel Xeon)."]}